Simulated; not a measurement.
{"formula": "BiOF", "space_group": "P4/nmm", "property": "refractive index and optical absorption", "method": {"name": "r²SCAN by independent particles, moved to HSE06's gap, without excitons, local fields, phonons or spin–orbit coupling", "program": "dft", "known_error": "In our tests on 54 crystals with direct gaps over 1.2 eV, it missed the refractive index measured below the gap by 3% on average, while Abbe numbers were about a quarter too high, and absorption near the edge was often only half the measured."}, "notes": ["If p, d or f levels of Bi form a band edge, spin–orbit coupling mixes them, which can brighten a weak or forbidden transition, though not one that parity forbids, and can shrink the spread between polarisations.", "The onsets share the error of HSE06's gap. In our tests on 56 compounds of Tl, Pb or Bi, HSE06 without spin–orbit coupling missed the measured gap by 0.5 eV on average, and was usually too wide.", "The remaining notes are on the crystal's structure and ground state.", "With spin–orbit coupling a gap in r²SCAN is usually too narrow, so it needn't be nearer the real one than the gap without."], "caution": "Some of these results are doubtful; see the notes after them.", "structure": {"origin_choice": 2, "cell": {"a": 3.741, "c": 6.217}, "sites": [["Bi", "2c", 0.25, 0.25, 0.2077], ["O", "2a", 0.75, 0.25, 0], ["F", "2c", 0.25, 0.25, 0.6531]], "relaxed_in": "r²SCAN", "starting_structure": "a measured one from the Crystallography Open Database"}, "values": {"refractive_index_at_long_wavelengths": 2.13, "electronic_permittivity": 4.52, "refractive_index_at_589_nm": 2.18, "refractive_index_at_589_nm_by_polarisation": {"across c": 2.22, "along c": 2.11}, "birefringence_at_long_wavelengths": 0.091, "birefringence_at_589_nm": 0.101, "abbe_number": 29, "onset_of_direct_absorption_at_1_per_μm_eV": 5.15, "onset_above_band_gap_eV": 0.64, "onset_of_direct_absorption_at_10_per_μm_eV": 5.69, "direct_absorption_at_589_nm_per_μm": 0, "efficiency_of_an_ideal_solar_cell_0.5_μm_thick_by_direct_absorption_percent": 0.0}, "measured": ["The measured optical gap is 3.67 eV, from a Tauc plot for an indirect gap, at an unstated temperature, by diffuse reflectance, on a powder, taken here to be of the form with space group P4/nmm (Nasr et al., European Journal of Inorganic Chemistry, 2019).", "A measured optical gap includes the effect of vibrations, which usually narrow it, by as much as 1 eV in the widest gaps. The exciton's binding lowers it too, and only some calculations include that. It can lie above a calculated one where the gap is indirect or forbidden, or where it is read from a Tauc plot, which depends on the kind of transition that is assumed.", "Measured: refractive index 2.213 (zavaritskite, at 589 nm).", "Measured: refractive index 2.213 (zavaritskite, at 589 nm, in the basal plane)."], "ground_state": {"method": "r²SCAN", "program": "dft", "energy_above_hull_meV_per_atom": 0, "magnetic_order": "none"}, "notes_on_the_results": {"notes": ["Every transition is moved up by 0.74 eV, which makes the least direct gap 4.51 eV, as in HSE06. That is also its band gap.", "The transition across r²SCAN's least direct gap, at Z, is forbidden or nearly so: its Kane energy 2|p|²/m is under 0.01 eV. The first transition at that point whose mean Kane energy is 1 eV or more lies 0.96 eV higher.", "Direct absorption that is under 1 per μm, but can still matter in a thick piece, begins at the least direct gap of 4.51 eV.", "Some polarisation reaches 1 per μm at 4.75 eV, and at 5.64 eV all of them do, a spread of 0.89 eV. By axis, it is first reached at 5.64 eV across c and 4.75 eV along c.", "Up to 12 eV, the mean ε₂, smoothed, has peaks of 8.8 at 6.1 eV, 7.5 at 7.3 eV, 9.3 at 8.3 eV and 7.1 at 9.6 eV.", "Spin–orbit coupling, which is left out, narrows the least direct gap by 0.47 eV, and may move the onsets by as much.", "The remaining notes are on the crystal's structure and ground state.", "Without spin–orbit coupling, a wide gap in r²SCAN of an oxide of Bi is typically within about 10% of the measured edge of absorption."]}, "run_times": {"this_property": ["HSE06 single point with band energies (6 atoms, 75 k-points, bands at 2 k-points): 7 s on 16 vCPUs (AMD EPYC).", "r²SCAN single point with independent-particle optics, 2 runs (6 atoms, 192 k-points): 3 s (1 k-point for the optics, 12 empty bands) and 53 s (20 empty bands) on 4 vCPUs (AMD EPYC).", "Together these used 5.6 vCPU-minutes."]}}